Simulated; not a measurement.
{"formula": "YAg2BiSe4", "space_group": "P2/m", "property": "spin–orbit splittings at the band edges", "method": {"name": "r²SCAN with spin–orbit coupling", "program": "dft", "known_error": "In our tests on 11 semiconductors with no atom heavier than tellurium, r²SCAN's split-off energies were typically 5% under the measured ones (in Carrier and Wei, arXiv:cond-mat/0403409), while its gaps are usually too narrow, and its spin splittings have had only one test against measurement (Sakano et al., arXiv:1205.3005)."}, "notes": ["The bands, and so the gap, were made self-consistent with spin–orbit coupling, with no atom moved.", "The crystal has an inversion, which with time reversal keeps every level twofold, so no band's spins are split.", "Coordinates of k are in the reciprocal axes of the conventional cell.", "The remaining notes are on the crystal's structure and ground state.", "r²SCAN puts Cu's and Ag's filled d levels too high, so such a compound's gap is typically 0.6 to 1.1 eV too narrow, and can close.", "With spin–orbit coupling a gap in r²SCAN is usually too narrow, so it needn't be nearer the real one than the gap without."], "caution": "Some of these results are doubtful; see the notes after them.", "values": {"r²SCAN_gap_without_the_coupling_eV": 0.66, "r²SCAN_gap_with_the_coupling_eV": 0.45, "valence_top_at": "zone-boundary point k = (0, 0.5, 0)", "conduction_bottom_at": "zone-boundary point k = (0, 0, 0.5)", "valence_spin_splitting_meV": 0, "valence_spin_splitting_coefficient_α_eV_Å": 0, "conduction_spin_splitting_meV": 0, "conduction_spin_splitting_coefficient_α_eV_Å": 0}, "structure": {"cell": {"a": 6.96, "b": 4.157, "c": 7.239, "beta": 110.48}, "sites": [["Ag", "1a", 0, 0, 0], ["Ag", "1f", 0, 0.5, 0.5], ["Y", "1e", 0.5, 0.5, 0], ["Bi", "1g", 0.5, 0, 0.5], ["Se", "2m", 0.2512, 0, 0.7543], ["Se", "2n", 0.2436, 0.5, 0.2412]], "relaxed_in": "r²SCAN", "starting_structure": "a calculated one from the Alexandria database"}, "ground_state": {"method": "r²SCAN", "program": "dft", "energy_above_hull_meV_per_atom": 25, "magnetic_order": "none"}, "notes_on_the_results": {"notes": ["In so narrow a gap the coupling may have inverted the bands, which this calculation doesn't check.", "Without the coupling, neither edge is a threefold level that lies clear of the other bands, so no split-off energy is given."]}, "run_times": {"this_property": ["r²SCAN+SOC single point with band energies (8 atoms, 80 k-points, with a search for the band edges over many further k-points): 21 s on 16 vCPUs (AMD EPYC)."]}}